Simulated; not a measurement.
{"formula": "Sr2MgAg4Al3", "space_group": "P-4m2", "property": "relaxed structure and formation energy", "method": {"name": "r²SCAN", "program": "dft", "known_error": "On alloys and other crystals with few anions or none in our tests, it missed measured formation enthalpies by 0.05 eV per atom and volumes by 1.5% on average. Its competing phases and elements may have used any of our builds. Put on one zero, their energies agreed within 0.13 meV per atom in nine of ten, but about one magnetic run in fifty ended in another state."}, "notes": ["A learned potential took the relaxation's first steps, and DFT finished it. No distortion of lower symmetry was looked for, except any that an order of spins or orbitals brings, so the crystal may be unstable against one.", "The hull is built from a list of measured and predicted phases of these elements, in the same method. Most of those were relaxed by a learned potential and then loosely by DFT, which in a few left the potential's cell as it was.", "In our tests the cohesive energies of 22 transition metals missed by 0.4 eV per atom on average, and a compound carries its elements' errors in proportion.", "The states at the Fermi level are averaged over about 0.1 eV.", "A label such as Ag1 counts that element's sites, in the structure's order.", "The formation energy is relative to fcc Sr (ferromagnetic in r²SCAN, unlike the real metal; the moments lower that metal by about 8 meV per Sr atom), hcp Mg, fcc Ag and fcc Al.", "Our list of phases has no other structure of this formula, so none was compared."], "values": {"formation_energy_eV_per_atom": -0.243, "energy_above_hull_meV_per_atom": 38, "cohesive_energy_eV_per_atom": 3.0, "band_gap_eV": 0.0, "states_at_fermi_level_per_eV_per_atom": 0.56, "unenhanced_sommerfeld_coefficient_mJ_per_K2_per_mol_of_atoms": 1.32, "density_g_per_cm3": 5.21, "volume_Å3_per_atom": 22.71, "magnetic_order": "none", "dimensions_of_bonding": 3, "is_polar": false, "nearest_neighbours_Å": {"Ag–Al": 2.62, "Mg–Ag": 2.74, "Sr–Ag": 3.48}, "neighbours": {"Sr": "8 Ag (4 at 3.48 and 4 at 3.49 Å), 6 Al (4 at 3.48 and 2 at 3.63 Å) and 2 Mg at 3.63 Å", "Mg": "4 Ag at 2.74 Å, 4 Al at 3.22 Å and 4 Sr at 3.63 Å [distorted cuboctahedron]", "Ag1 and Ag2": "4 Al at 2.63 Å, 4 Ag at 3.22 Å and 4 Sr at 3.49 Å [distorted cuboctahedron]", "Ag3": "3 Al (1 at 2.62 and 2 at 2.74 Å), 2 Mg at 2.74 Å and 4 Sr at 3.48 Å", "Al1": "4 Ag at 2.74 Å, 4 Mg at 3.22 Å and 4 Sr at 3.63 Å [distorted cuboctahedron]", "Al2": "5 Ag (1 at 2.62 and 4 at 2.63 Å) and 4 Sr at 3.48 Å"}, "lowest_mixture_of_other_formulas": [{"formula": "SrAg2Al3", "space_group": "P6/mmm", "share_of_atoms": 0.6, "formation_energy_eV_per_atom": -0.302, "structure_is_from": "Alexandria"}, {"formula": "MgAg", "space_group": "Pm-3m", "share_of_atoms": 0.2, "formation_energy_eV_per_atom": -0.211, "structure_is_from": "the Materials Project"}, {"formula": "SrAg", "space_group": "Pnma", "share_of_atoms": 0.2, "formation_energy_eV_per_atom": -0.289, "structure_is_from": "the Materials Project"}], "energy_above_that_mixture_meV_per_atom": 38}, "structure": {"cell": {"a": 4.561, "c": 10.92}, "sites": [["Sr", "2g", 0, 0.5, 0.2585], ["Mg", "1a", 0, 0, 0], ["Ag", "1c", 0.5, 0.5, 0.5], ["Ag", "1d", 0, 0, 0.5], ["Ag", "2g", 0, 0.5, 0.8609], ["Al", "1b", 0.5, 0.5, 0], ["Al", "2g", 0, 0.5, 0.6205]], "relaxed_in": "r²SCAN", "before_relaxation": {"source": "a calculated one from the Alexandria database", "space_group": "P-4m2", "cell": {"a": 4.508, "c": 11.37}, "sites": [["Sr", "2g", 0, 0.5, 0.2578], ["Mg", "1a", 0, 0, 0], ["Ag", "1c", 0.5, 0.5, 0.5], ["Ag", "1d", 0, 0, 0.5], ["Ag", "2g", 0, 0.5, 0.8581], ["Al", "1b", 0.5, 0.5, 0], ["Al", "2g", 0, 0.5, 0.6245]]}}, "notes_on_the_results": {"notes": ["No lower state came from starting with parallel spins."]}, "run_times": {"relaxation_and_ground_state": ["The learned potential PET-MAD, first guess at the structure, which DFT may not use (10 atoms): 13 s on 4 vCPUs (AMD EPYC).", "r²SCAN single point, 5 runs (10 atoms): from 11 s (144 k-points, light settings) to 29 s (384 k-points) on 4 vCPUs (AMD EPYC), summing to 1.8 min.", "r²SCAN relaxation (10 atoms, 192 k-points, 5 steps): 12 s on 16 vCPUs (AMD EPYC).", "r²SCAN single point with band energies (10 atoms, 196 k-points, bands at 121 k-points): 14 s on 16 vCPUs (AMD EPYC).", "Together these used 15 vCPU-minutes."]}}